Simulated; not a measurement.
{"formula": "Co2P3O10", "space_group": "P-1", "property": "magnetic ground state among collinear orders", "method": {"name": "r²SCAN+U (U = 2.3 eV on Co)", "program": "dft", "known_error": "On oxides and halides with a U in our tests, it told rightly whether a magnet has a net moment or is an antiferromagnet in 158 of 184, missed measured ordered moments by 0.3 μB on average, and gave an order to 10 of 11 that really have none. Its competing phases and elements may have used one too. Put on one zero, their energies agreed within 0.13 meV per atom in nine of ten, but about one magnetic run in fifty ended in another state."}, "notes": ["The moments are spins alone, and a site's is that within a sphere whose radius is about 0.4 of its atom's shortest bond.", "A label such as Co1 counts that element's sites, in the structure's order.", "In our tests on oxides, the gap in r²SCAN with a U missed measured ones by 0.5 eV on average, and was about as often too wide as too narrow."], "caution": "Some of these results are doubtful; see the notes after them.", "structure": {"cell": {"a": 7.734, "b": 7.763, "c": 9.861, "alpha": 88.29, "beta": 116.52, "gamma": 118.84}, "sites": [["Co", "2i", 0.2905, 0.284, 0.494], ["Co", "2i", 0.2945, 0.8152, 0.012], ["P", "2i", 0.1693, 0.5459, 0.2444], ["P", "2i", 0.1846, 0.9308, 0.2569], ["P", "2i", 0.2029, 0.0832, 0.7508], ["O", "2i", 0.0664, 0.1141, 0.8246], ["O", "2i", 0.0734, 0.6386, 0.8225], ["O", "2i", 0.0451, 0.8905, 0.627], ["O", "2i", 0.1621, 0.7286, 0.3086], ["O", "2i", 0.333, 0.5145, 0.3848], ["O", "2i", 0.2377, 0.5996, 0.1214], ["O", "2i", 0.2474, 0.9583, 0.1295], ["O", "2i", 0.3137, 0.2719, 0.7015], ["O", "2i", 0.3401, 0.1004, 0.3977], ["O", "2i", 0.3813, 0.0604, 0.898]], "relaxed_in": "r²SCAN+U (U = 2.3 eV on Co)", "starting_structure": "a calculated one from the Materials Project"}, "values": {"magnetic_order": "antiferromagnetic", "kind_of_order_is_decided_in_this_method": false, "net_moment_μB_per_formula_unit": 0.0, "site_moments_μB": {"Co1": [2.58, -2.58], "Co2": [2.92, -2.92], "O2": [0.17, -0.17], "O6": [0.07, -0.07], "O7": [0.11, -0.11], "O10": [0.05, -0.05]}, "list_of_orders": [{"order": "the ground state's order (spins opposed in all of the Co2–Co2 pairs at 3.18 Å, all of the Co1–Co1 pairs at 3.30 Å, all at 4.57 Å and all of the Co1–Co2 pairs at 6.09 Å)", "energy_meV_per_magnetic_atom": -12.2}, {"order": "spins opposed in all of the Co2–Co2 pairs at 3.18 Å, all of the Co1–Co1 pairs at 3.30 Å, all at 4.57 Å and none of the Co1–Co2 pairs at 6.09 Å", "energy_meV_per_magnetic_atom": -12.1}, {"order": "spins opposed in all of the Co2–Co2 pairs at 3.18 Å, all of the Co1–Co1 pairs at 3.30 Å, none at 4.57 Å and all of the Co1–Co2 pairs at 6.09 Å", "energy_meV_per_magnetic_atom": -9.6}, {"order": "parallel spins", "energy_meV_per_magnetic_atom": 0}]}, "ground_state": {"method": "r²SCAN+U", "program": "dft", "energy_above_hull_meV_per_atom": 52}, "notes_on_the_results": {"notes": ["By their coarse meshes of k-points, the list's energies can be several meV off.", "The crystal's relaxation moved far from the starting structure.", "Another structure of this formula, one from the Materials Project in space group P2_1/m, lies 26 meV per atom below the crystal.", "Spins are opposed in all of the Co2–Co2 pairs at 3.20 Å and in all of the Co1–Co1 pairs at 3.31 Å. The spins form alternating (1 0 −1) layers, 3.2 to 3.4 Å apart.", "This is the lowest state found from 40 collinear starts. The list's distances and energies, per Co, are from rougher runs with fewer k-points, on the structure relaxed from parallel spins. With the two compared states relaxed and with the full k-points, this state lies 13.1 meV per Co below parallel spins. The list leaves out further states, from −9.3 up.", "The electrons with a U may settle in several states, and this is the lowest that a search found in this cell."]}}